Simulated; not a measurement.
{"formula": "Co5Al", "space_group": "C2/m", "property": "relaxed structure and formation energy", "method": {"name": "r²SCAN", "program": "dft", "known_error": "On magnetic metals in our tests, it missed measured formation enthalpies by 0.08 eV per atom and volumes by 2% on average. Its competing phases and elements may have used any of our builds. Put on one zero, their energies agreed within 0.13 meV per atom in nine of ten, but about one magnetic run in fifty ended in another state."}, "notes": ["A learned potential took the relaxation's first steps, and DFT finished it. No distortion of lower symmetry was looked for, except any that an order of spins or orbitals brings, so the crystal may be unstable against one.", "The hull is built from a list of measured and predicted phases of these elements, in the same method. Most of those were relaxed by a learned potential and then loosely by DFT, which in a few left the potential's cell as it was.", "In our tests the cohesive energies of 22 transition metals missed by 0.4 eV per atom on average, and a compound carries its elements' errors in proportion.", "The states at the Fermi level are averaged over about 0.1 eV.", "A label such as Co1 counts that element's sites, in the structure's order.", "The formation energy is relative to ferromagnetic fcc Co (lower in r²SCAN than its usual form) and fcc Al.", "Our list of phases has no other structure of this formula, so none was compared.", "r²SCAN puts the magnetic metals Cr, Fe and Co too low in energy beside many of their compounds, so one that has been made can seem unstable, most of all where that element is among its competing phases. In our tests, the formation energies of CoSb, Co₂P, Zr₂Co, HfCo₂, FeGe, FeSi and Cr₃Si lay about 0.1 to 0.2 eV per atom above measured ones, but those of Pt's alloys with Cr or Fe (CrPt₃, FePt, FePt₃ and Fe₃Pt) lay about as far below.", "r²SCAN can give a metal moments that are too large, or that the real one lacks, and can choose the wrong order."], "structure": {"cell": {"a": 8.905, "b": 2.841, "c": 5.654, "beta": 108.46}, "sites": [["Co", "2a", 0, 0, 0], ["Co", "4i", 0.3281, 0, 0.6705], ["Co", "4i", 0.3337, 0, 0.1605], ["Al", "2c", 0, 0, 0.5]], "relaxed_in": "r²SCAN", "before_relaxation": {"source": "a calculated one from the Alexandria database", "space_group": "Cm", "cell": {"a": 9.181, "b": 2.609, "c": 5.863, "beta": 105.98}, "sites": [["Co", "2a", 0, 0, 0], ["Co", "2a", 0.0478, 0, 0.6082], ["Co", "2a", 0.3293, 0, 0.674], ["Co", "2a", 0.6574, 0, 0.344], ["Co", "2a", 0.7087, 0, 0.928], ["Al", "2a", 0.3718, 0, 0.2617]]}}, "values": {"formation_energy_eV_per_atom": -0.132, "energy_above_hull_meV_per_atom": 47, "cohesive_energy_eV_per_atom": 4.67, "band_gap_eV": 0.0, "states_at_fermi_level_per_eV_per_atom": 0.86, "unenhanced_sommerfeld_coefficient_mJ_per_K2_per_mol_of_atoms": 2.02, "density_g_per_cm3": 7.87, "volume_Å3_per_atom": 11.31, "magnetic_order": "ferromagnetic", "kind_of_order_is_decided_in_this_method": true, "net_moment_μB_per_formula_unit": 8.92, "dimensions_of_bonding": 3, "is_polar": false, "nearest_neighbours_Å": {"Co–Co": 2.41, "Co–Al": 2.47}, "neighbours": {"Co1": "12 Co (8 at 2.43 to 2.45 and 4 at 2.82 to 2.84 Å) and 2 Al at 2.83 Å", "Co2": "11 Co (6 at 2.43 to 2.45 and 5 at 2.76 to 2.90 Å) and 3 Al (2 at 2.49 and 1 at 2.77 Å)", "Co3": "12 Co (6 at 2.41 to 2.43 and 6 at 2.76 to 2.90 Å) and 2 Al at 2.47 Å", "Al": "12 Co at 2.47 to 2.83 Å and 2 Al at 2.84 Å"}, "lowest_mixture_of_other_formulas": [{"formula": "Co", "share_of_atoms": 0.667}, {"formula": "CoAl", "space_group": "Pm-3m", "share_of_atoms": 0.333, "formation_energy_eV_per_atom": -0.537, "structure_is_from": "the Materials Project"}], "energy_above_that_mixture_meV_per_atom": 47}, "notes_on_the_results": {"notes": ["The crystal's relaxation began in space group Cm with 6 atoms in the primitive cell, and ended within 0.03 Å of the higher symmetry of space group C2/m."]}, "run_times": {"relaxation_and_ground_state": ["The learned potential PET-OMat, first guess at the structure, which DFT may not use (6 atoms): 10 s on 4 vCPUs (AMD EPYC).", "r²SCAN single point, 8 runs (6 atoms): from 9 s (144 k-points, spin-polarised) to 96 s (768 k-points, spin-polarised, light settings) on 4 vCPUs (AMD EPYC), summing to 5.2 min.", "r²SCAN single point, 31 runs (spin-polarised): from 7 s (12 atoms, 392 k-points, light settings) to 26 s (12 atoms, 400 k-points, light settings) on 16 vCPUs, summing to 7.5 min.", "r²SCAN relaxation, 9 runs (spin-polarised): from 27 s (6 atoms, 675 k-points, 7 steps) to 54 s (12 atoms, 320 k-points, 5 steps) on 16 vCPUs, summing to 5.5 min.", "r²SCAN single point with band energies, 2 runs (6 atoms, 1,620 k-points, spin-polarised): 27 s (bands at 434 k-points) and 29 s (bands at 435 k-points) on 16 vCPUs.", "Together these used 4.1 vCPU-hours."]}}